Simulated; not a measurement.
{"formula": "CaCuGe2O6", "space_group": "C2/c", "property": "relaxed structure and formation energy", "method": {"name": "r²SCAN", "program": "dft", "known_error": "On oxides and halides in our tests, it missed measured formation enthalpies by 0.07 eV per atom and volumes by 1% on average. Its competing phases and elements may have used any of our builds. Put on one zero, their energies agreed within 0.13 meV per atom in nine of ten, but about one magnetic run in fifty ended in another state."}, "notes": ["A learned potential took the relaxation's first steps, and DFT finished it. No distortion of lower symmetry was looked for, except any that an order of spins or orbitals brings, so the crystal may be unstable against one.", "The hull is built from a list of measured and predicted phases of these elements, in the same method. Most of those were relaxed by a learned potential and then loosely by DFT, which in a few left the potential's cell as it was.", "In our tests the cohesive energies of 22 transition metals missed by 0.4 eV per atom on average, and a compound carries its elements' errors in proportion.", "A label such as O1 counts that element's sites, in the structure's order.", "A crystal with this formula and space group has been made, but this one began from another, predicted structure, and needn't have the same arrangement of atoms.", "The formation energy is relative to fcc Ca, fcc Cu, diamond Ge and O₂ molecules.", "r²SCAN can choose the wrong magnetic order, or give one to a crystal that really has none."], "caution": "Some of these results are doubtful; see the notes after them.", "values": {"formation_energy_eV_per_atom": -1.911, "energy_above_hull_meV_per_atom": 71, "cohesive_energy_eV_per_atom": 4.99, "band_gap_eV": 1.11, "gap_is_direct": false, "least_direct_gap_eV": 1.16, "density_g_per_cm3": 4.35, "volume_Å3_per_atom": 13.16, "magnetic_order": "ferromagnetic", "kind_of_order_is_decided_in_this_method": false, "net_moment_μB_per_formula_unit": 1.0, "dimensions_of_bonding": 3, "is_polar": false, "nearest_neighbours_Å": {"Ge–O": 1.74, "Cu–O": 1.87, "Ca–O": 2.28}, "neighbours": {"Ca": "6 O (2 at 2.28, 2 at 2.29 and 2 at 2.40 Å) [CaO₆ octahedron, angles 77 to 106°]", "Cu": "4 O (2 at 1.87 and 2 at 2.09 Å) [CuO₄, with angles of 91, 92, 93 and 172°]", "Ge": "4 O (2 at 1.74, 1 at 1.77 and 1 at 1.78 Å) [GeO₄ tetrahedron, angles 105 to 115°]", "O1": "1 Ge at 1.74 Å, 1 Cu at 1.87 Å (Ge–O–Cu 120°) and 1 Ca at 2.28 Å", "O2": "1 Ge at 1.74 Å, 1 Cu at 2.09 Å and 2 Ca at 2.29 and 2.40 Å", "O3": "2 Ge at 1.77 and 1.78 Å (134° apart)"}, "shortest_distances_of_other_pairs_Å": {"Cu–Ge": 3.12, "Ca–Cu": 3.13, "Ge–Ge": 3.27, "Ca–Ca": 3.47, "Ca–Ge": 3.56}, "lowest_mixture_of_other_formulas": [{"formula": "CaGe2O5", "space_group": "Pbam", "share_of_atoms": 0.8, "formation_energy_eV_per_atom": -2.285, "structure_is_from": "the Materials Project"}, {"formula": "CuO", "space_group": "C2/c", "share_of_atoms": 0.2, "formation_energy_eV_per_atom": -0.771, "structure_is_from": "the Materials Project"}], "energy_above_that_mixture_meV_per_atom": 71}, "measured": ["Measured on CaCuGe2O6 (P21/c): volume 11.77 Å³/atom (328 K, diffraction).", "Measured on CaCuGe2O6 (P21/c): volume 11.73 Å³/atom (200 K, diffraction).", "Measured on CaCuGe2O6 (P21/c): volume 11.71 Å³/atom (150 K, diffraction)."], "structure": {"cell": {"a": 10.355, "b": 9.574, "c": 5.668, "beta": 110.47}, "sites": [["Ca", "4e", 0, 0.1044, 0.25], ["Cu", "4e", 0, 0.7563, 0.25], ["Ge", "8f", 0.1964, 0.415, 0.2018], ["O", "8f", 0.1157, 0.2574, 0.0872], ["O", "8f", 0.1242, 0.0914, 0.6728], ["O", "8f", 0.14, 0.4614, 0.454]], "relaxed_in": "r²SCAN", "before_relaxation": {"source": "a calculated one from the Alexandria database", "space_group": "C2/c", "cell": {"a": 10.643, "b": 9.621, "c": 5.759, "beta": 111.23}, "sites": [["Ca", "4e", 0, 0.1071, 0.25], ["Cu", "4e", 0, 0.7561, 0.25], ["Ge", "8f", 0.1996, 0.4149, 0.1967], ["O", "8f", 0.1165, 0.2565, 0.088], ["O", "8f", 0.1229, 0.091, 0.6722], ["O", "8f", 0.1426, 0.464, 0.4439]]}}, "notes_on_the_results": {"notes": ["Another state ties with parallel spins, which are shown by convention.", "The lowest orders that were compared lie within 1 meV per magnetic atom of each other, so in this method the crystal would order only below about 10 K, if at all, unless other pairs of spins couple more strongly.", "Through its 6 O, Ca shares edges with 2 Ca and 3 Cu, and corners with 6 Ge. Through its 4 O, Cu shares edges with 3 Ca, and corners with 4 Ge. Through its 4 O, Ge shares corners with 3 Ca, 2 Cu and 2 Ge (Ge–O–Ge 134°).", "Another structure of this formula, a measured one (COD 2100248) in space group P2_1/c, lies 33 meV per atom below the crystal. That structure has a formation energy of −1.944 eV per atom and 11.7 Å³ per atom, and is listed with 40 atoms in its primitive cell. On its own mesh of k-points, that structure's gap is 1.6 eV in r²SCAN (a full calculation may find another magnetic order, and a gap that differs by about 1 eV).", "The CaGe₂O₅ in the mixture lies 2 meV per atom below a measured form, which is in space group P-1 (COD 8103645).", "The magnetic order is undecided, since the lowest states are too close to rank with confidence.", "The gap depends on the order: in r²SCAN and on the same k-points, another state, with opposed spins and no net moment, has a gap that is 0.13 eV wider.", "The band gap is indirect, from the zone-boundary point k = (1, 0, 0) to a point near k = (0.18, 0, 0.29). Both edges of the gap belong to the minority spin. The least direct gap within one spin lies at the zone-boundary point k = (1, 0, 0). Here k is in the reciprocal axes of the conventional cell.", "Without a U, the gap in r²SCAN of a compound with moments on an open d shell can be several times too narrow."]}, "run_times": {"relaxation_and_ground_state": ["The learned potential PET-MAD, first guess at the structure, which DFT may not use (20 atoms): 19 s on 4 vCPUs (AMD EPYC).", "r²SCAN single point, 8 runs (20 atoms): from 15 s (36 k-points, light settings) to 39 s (36 k-points, spin-polarised, light settings) on 4 vCPUs (Intel Xeon), summing to 4.0 min.", "r²SCAN single point, 11 runs (spin-polarised): from 7 s (40 atoms, 24 k-points, light settings) to 48 s (40 atoms, 80 k-points) on 16 vCPUs, summing to 3.8 min.", "r²SCAN relaxation (20 atoms, 36 k-points, spin-polarised, 6 steps): 14 s on 16 vCPUs (AMD EPYC).", "r²SCAN single point with band energies, 3 runs (20 atoms, 160 k-points, spin-polarised): from 13 s (bands at 17 k-points) to 26 s (bands at 88 k-points) on 16 vCPUs, summing to 64 s.", "Together these used 98 vCPU-minutes."]}}